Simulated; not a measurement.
{"material": "amorphous Zr₂Al₂O₇", "defect": "C in place of O", "method": "These results are calculated by density functional theory, in the hybrid HSE06 unless a key names another functional. The film is modelled by 6 periodic cells, with no surface, which were chosen from 8 for a low energy and a wide gap. First the learned potential PET-MAD-S 1.6 quenched them from the melt at about 60 K/ps, with springs to keep hot anions from pairing. r²SCAN then aged each by keeping whichever of over 100 local disturbances lowered it, and r²SCAN+rVV10 relaxed it to zero stress. Plain r²SCAN then relaxed its atoms once more. Each site is a random O atom of a cell. The film only relaxes about the defect, and isn't melted or annealed with it, so an impurity that was there during growth may be bonded otherwise. Our plane-wave PAW DFT code relaxed each charge at fixed volume and spin, first in r²SCAN (500 eV) from distorted starts and from the neighbouring charges' structures, and then in HSE06 (450 eV) from the best of those, at Γ. Spin–orbit coupling and zero-point motion are left out. Charged cells have Kumagai and Oba's correction, and vertical levels that of Gake et al., both in our own code, with the film's dielectric constants from perturbation theory in r²SCAN, at Γ in one to three of its cells.", "known_error": "In our tests, mostly on vacancies, H and main-group guests in oxides and nitrides, a site's thermodynamic level in HSE06 moved by 0.05 eV in VASP at the same structures (root mean square), by 0.2 in a cell four times as large, and by 0.2 with 60% more starts, which moved a mean of six sites by 0.1. Most hardly moved, and a few by 1 eV or more. Those starts moved HSE06's vertical levels by 0.4 eV, and formation energies in both HSE06 and r²SCAN by 0.2, apart from two sites in Si₃N₄. Where we compared them, HSE06's gaps of such cells lay from about 1.5 eV under measured ones (SiO₂ and AlN) to about 1 over (Nb₂O₅), so whether a level near an edge is in a real film's gap isn't settled.", "check_against_measurements": "In HSE06, eleven vertical levels in amorphous oxides were 0.9 eV from measured absorption, photoemission and detrapping energies (root mean square), which misses our bar of 0.6, though an absorption also has the attraction that these leave out. The error in a change was 1.2 eV, against 2.1 for predicting none. HSE06's thermodynamic levels in two silicate glasses failed against redox potentials in melts: under 80% of pairs were in order, and changes were worse than predicting none. A melt compensates each charge and these cells don't, and the errors follow the defect's charge, by about 1 eV for each unit.", "definitions": "A level is the Fermi level at which two relaxed charges are equal in energy, whatever barrier lies between them. A vertical level keeps the atoms of its first charge, and has no attraction between electron and hole. Each method's edges are its own highest filled and lowest empty levels of the same cell with nothing added. They can be tail states, and they and the film's own traps can lie on the miscoordinated atoms that a fast quench leaves. U is the level at which a charge gains an electron less that at which it loses one. It is given only at sites where every carrier is on or beside the defect, so its mean needn't be the difference of the mean levels. A carrier counts as spread if under about half of it lies in a sphere of 15 atoms' volume. So small a cell can't hold a shallow, hydrogen-like state. A state with no unpaired electron is spin-restricted. Each method has its own state of each charge, which is the lowest that it found, except that one with a spread carrier has to be 0.7 eV lower to count, and one with a carrier trapped elsewhere 0.5 eV. Charges that weren't tried can be lower, as the film itself can trap further carriers. A bond is any contact within 0.45 Å of the covalent radii's sum that no third atom bridges at over 80°. Formation energies have the Fermi level at the method's own valence edge, and exchange atoms with graphite and O₂ molecules. They leave out what the glass itself gained, where undoing the defect shows a gain. An atom's spin or share is that in its Voronoi cell.", "charges_tried": ["+2", "+1", "0", "−1", "−2"], "site": "6 of 6", "place_angstrom": [1.23, 1.02, 7.15], "bonds_of_the_O_that_was_there_in_r2scan": "Al at 1.78, Al at 1.80, Zr at 2.10 Å", "the_host_cells_atoms_by_number_of_bonds_in_r2scan": {"Al": {"4": 12, "5": 7, "6": 1}, "O": {"2": 2, "3": 62, "4": 5, "5": 1}, "Zr": {"5": 2, "6": 11, "7": 6, "8": 1}}, "structure_before_relaxing_made_from_the_r2scan_host": {"lattice_angstrom": [[11.048, -0.117, -0.36], [-0.117, 11.041, 0.111], [-0.36, 0.111, 11.042]], "positions_angstrom": {"Al1": [9.02, 8.22, 4.74], "Al2": [2.65, 10.62, 2.35], "Al3": [5.67, 11.03, 6.75], "Al4": [3.94, 6.44, 6.28], "Al5": [9.62, 8.71, 8.34], "Al6": [8.91, 4.61, 0.63], "Al7": [7.13, 10.67, 3.68], "Al8": [0.46, 10.47, 6.82], "Al9": [2.37, 8.99, 0.42], "Al10": [9.7, 0.18, 9.19], "Al11": [9.42, 9.19, 0.56], "Al12": [5.94, 4.72, 7.82], "Al13": [8.61, 5.56, 3.72], "Al14": [2.95, 0.6, 6.79], "Al15": [5.96, 3.73, -0.02], "Al16": [3.17, 3.67, 6.39], "Al17": [4.29, 1.49, 4.34], "Al18": [1.43, 1.29, 10.84], "Al19": [8.94, 4.15, 6.28], "Al20": [6.25, 3.6, 3.49], "O21": [9.26, 1.82, 7.86], "O22": [4.35, 4.64, -0.03], "O23": [7.74, 8.59, 0.64], "O24": [0.22, 1.42, 3.34], "O25": [2.82, 5.28, 5.41], "O26": [0.23, 1.05, 9.61], "O27": [1.49, 5.88, 9.6], "O28": [1.78, 10.68, 0.77], "O29": [10.72, 8.59, 4.51], "O30": [8.55, 9.6, 3.78], "O31": [1.68, 7.55, 1.0], "O32": [3.62, 2.22, 7.44], "O33": [5.72, 3.59, 1.79], "O34": [7.41, 3.96, 7.15], "O35": [0.45, 3.9, 3.93], "O36": [10.13, 4.37, 7.55], "O37": [9.65, 5.37, 5.15], "O38": [1.59, 2.4, 1.07], "O39": [5.91, 9.32, 3.54], "O40": [2.02, 10.0, 6.14], "O41": [4.87, 10.57, 10.47], "O42": [3.09, 2.7, 4.82], "O43": [5.23, 8.0, 10.44], "O44": [5.68, 3.58, 9.15], "O45": [5.26, 7.21, 1.98], "O46": [4.41, 4.82, 7.06], "O47": [6.75, -0.06, 1.81], "O48": [1.39, 3.78, 6.79], "O49": [5.86, 2.08, 4.12], "O50": [8.96, 2.95, 1.48], "O51": [6.36, 1.15, 7.88], "O52": [6.65, 2.02, -0.24], "O53": [7.15, 5.06, 0.29], "O54": [8.7, 8.13, 6.46], "O55": [7.9, 3.97, 3.88], "O56": [1.0, 6.65, 3.8], "O57": [8.74, 3.92, 9.99], "O58": [5.43, 5.19, 3.74], "O59": [5.74, 6.82, 6.0], "O60": [4.36, 0.34, 5.65], "O61": [9.51, 10.76, 1.37], "O62": [3.49, 7.51, 7.73], "O63": [1.48, 9.86, 3.4], "O64": [1.16, 7.09, 6.46], "O65": [2.97, 2.02, 10.27], "O66": [9.52, 2.61, 5.52], "O67": [2.39, 8.85, 9.79], "O68": [6.97, 10.97, 5.52], "O69": [7.81, 7.06, 4.05], "O70": [10.34, 8.38, 1.8], "O71": [2.74, 4.47, 2.14], "O72": [0.64, 3.54, 9.71], "O73": [7.97, 8.18, 8.98], "O74": [3.69, 7.66, 4.8], "O75": [0.21, 9.27, 8.04], "O76": [6.46, 6.23, 8.55], "O77": [0.48, 5.0, 0.7], "O78": [8.52, 1.05, 3.35], "O79": [5.72, 9.39, 7.47], "O80": [10.39, -0.08, 5.23], "O81": [10.4, 7.07, 8.55], "O82": [3.71, 9.41, 1.6], "O83": [3.69, 10.89, 8.27], "O84": [8.41, 0.96, 10.11], "O85": [9.07, 6.34, 10.84], "O86": [3.33, 1.05, 2.92], "O87": [9.8, 9.58, 10.03], "O88": [9.45, 5.4, 2.22], "O89": [9.04, 10.43, 7.76], "Zr90": [1.86, 2.72, 3.06], "Zr91": [5.63, 7.43, 3.99], "Zr92": [5.73, 9.27, 1.1], "Zr93": [1.75, 8.39, 4.85], "Zr94": [8.14, 1.14, 1.0], "Zr95": [4.26, 9.05, 9.01], "Zr96": [6.95, 7.81, 7.28], "Zr97": [9.71, 2.69, 3.41], "Zr98": [2.29, 4.18, 0.01], "Zr99": [0.23, 2.64, 8.04], "Zr100": [0.19, 6.7, 1.95], "Zr101": [4.57, 1.44, 9.24], "Zr102": [10.38, 5.26, 9.42], "Zr103": [4.54, 5.3, 1.92], "Zr104": [7.62, 2.53, 8.98], "Zr105": [0.82, 5.32, 5.46], "Zr106": [10.43, 10.3, 3.2], "Zr107": [8.82, 0.69, 6.12], "Zr108": [1.4, 7.54, 8.45], "Zr109": [7.1, 7.05, 10.41], "C110": [1.23, 1.02, 7.15]}}, "gap_in_hse06_ev": 5.43, "gap_in_r2scan_ev": 4.22, "levels": [{"charges": "+2/+1", "above_valence_edge_in_hse06_ev": 3.64, "below_conduction_edge_in_hse06_ev": 1.79, "above_valence_edge_in_r2scan_ev": 2.68}, {"charges": "+1/0", "above_valence_edge_in_hse06_ev": 3.63, "below_conduction_edge_in_hse06_ev": 1.8, "above_valence_edge_in_r2scan_ev": 2.79, "notes_on_hse06": ["Here neither charge is the lowest anywhere in the gap."]}, {"charges": "0/−1", "above_valence_edge_in_hse06_ev": 3.56, "below_conduction_edge_in_hse06_ev": 1.87, "above_valence_edge_in_r2scan_ev": 2.69}, {"charges": "−1/−2", "above_valence_edge_in_hse06_ev": 4.41, "below_conduction_edge_in_hse06_ev": 1.03, "above_valence_edge_in_r2scan_ev": 3.57}, {"charges": "+2/0", "above_valence_edge_in_hse06_ev": 3.64, "below_conduction_edge_in_hse06_ev": 1.8, "above_valence_edge_in_r2scan_ev": 2.74}, {"charges": "+1/−1", "above_valence_edge_in_hse06_ev": 3.59, "below_conduction_edge_in_hse06_ev": 1.84, "above_valence_edge_in_r2scan_ev": 2.74}, {"charges": "+2/−1", "above_valence_edge_in_hse06_ev": 3.61, "below_conduction_edge_in_hse06_ev": 1.82, "above_valence_edge_in_r2scan_ev": 2.72}], "vertical_levels": [{"from_charge": "+1", "to_charge": "+2", "above_valence_edge_in_hse06_ev": 2.15, "below_conduction_edge_in_hse06_ev": 3.28}, {"from_charge": "+1", "to_charge": "0", "above_valence_edge_in_hse06_ev": 5.59, "below_conduction_edge_in_hse06_ev": -0.16, "notes_on_hse06": ["Here it lies within the conduction band."]}, {"from_charge": "0", "to_charge": "+1", "above_valence_edge_in_hse06_ev": 2.0, "below_conduction_edge_in_hse06_ev": 3.44}, {"from_charge": "−1", "to_charge": "0", "above_valence_edge_in_hse06_ev": 1.74, "below_conduction_edge_in_hse06_ev": 3.7}, {"from_charge": "−1", "to_charge": "−2", "above_valence_edge_in_hse06_ev": 5.47, "below_conduction_edge_in_hse06_ev": -0.04, "notes_on_hse06": ["Here it lies within the conduction band."]}, {"from_charge": "−2", "to_charge": "−1", "above_valence_edge_in_hse06_ev": 3.29, "below_conduction_edge_in_hse06_ev": 2.14}], "u_by_charge_in_hse06_ev": {"+1": -0.01, "0": -0.07, "−1": 0.85}, "states_in_hse06": [{"charge": "+2", "unpaired_electrons": 0, "carriers": "on or beside the defect", "lowest_of_the_charges_tried_at_fermi_levels": "below 3.61 eV", "formation_energy_in_r2scan_ev": 3.35, "correction_included_in_hse06_ev": 0.4, "bonds_of_the_added_C": "O at 1.44, O at 1.48, Al at 1.95, Zr at 2.21 Å", "new_bonds_between_anions": ["O32–C110 at 1.48 Å", "O48–C110 at 1.43 Å"], "other_minima": [{"uncorrected_energy_over_this_in_hse06_ev": 0.06, "unpaired_electrons": 0}], "unpaired_electrons_tried_in_either_method": [0, 2], "starts": {"HSE06": 2, "r²SCAN": 12}, "largest_force_ev_per_angstrom": 0.036, "relaxed_positions_of_atoms_that_moved_over_0.15_angstrom": {"Al1": [8.91, 8.27, 4.59], "Al5": [9.68, 8.68, 8.55], "Al7": [7.03, 10.89, 3.72], "Al8": [0.14, 9.74, 6.49], "Al13": [8.46, 5.51, 3.65], "Al14": [2.89, 0.13, 6.61], "Al16": [3.32, 3.7, 6.27], "Al20": [6.18, 3.47, 3.4], "O25": [2.53, 5.28, 5.95], "O29": [10.65, 8.75, 4.64], "O30": [8.51, 9.8, 3.88], "O31": [1.57, 7.63, 1.14], "O32": [3.45, 2.45, 7.63], "O34": [7.55, 4.0, 7.26], "O36": [10.54, 4.43, 7.19], "O37": [9.47, 5.33, 5.09], "O40": [1.88, 9.8, 6.12], "O42": [3.47, 2.93, 4.64], "O46": [4.68, 4.78, 6.75], "O48": [1.56, 2.91, 6.48], "O49": [5.95, 1.78, 3.82], "O54": [8.61, 8.15, 6.3], "O55": [7.81, 3.9, 3.75], "O56": [0.78, 6.6, 3.88], "O59": [5.72, 7.0, 5.97], "O64": [1.01, 7.21, 6.41], "O66": [9.4, 2.58, 5.42], "O68": [6.99, 11.1, 5.61], "O69": [7.77, 7.1, 3.86], "O70": [10.17, 8.27, 1.95], "O74": [3.6, 7.47, 4.73], "O78": [8.62, 1.09, 3.22], "O80": [10.6, 0.08, 5.42], "O86": [3.19, 1.03, 3.02], "O88": [9.47, 5.21, 2.25], "Zr93": [1.73, 8.23, 4.65], "Zr97": [9.69, 2.84, 3.34], "Zr105": [0.56, 5.37, 5.6], "Zr106": [10.36, 10.53, 3.24], "C110": [2.17, 1.84, 7.2]}}, {"charge": "+1", "unpaired_electrons": 1, "carriers": "on or beside the defect", "formation_energy_in_r2scan_ev": 6.03, "correction_included_in_hse06_ev": 0.07, "bonds_of_the_added_C": "O at 1.43, Al at 1.92, Zr at 2.22 Å", "new_bonds_between_anions": ["O32–C110 at 1.43 Å"], "atoms_with_most_spin": [{"atom": "C110", "spin": 0.7}], "unpaired_electrons_tried_in_either_method": [1, 3], "starts": {"HSE06": 1, "r²SCAN": 18}, "largest_force_ev_per_angstrom": 0.019, "relaxed_positions_of_atoms_that_moved_over_0.15_angstrom": {"Al5": [9.68, 8.69, 8.52], "Al8": [0.17, 9.76, 6.48], "Al14": [2.93, 0.07, 6.66], "Al16": [3.11, 3.79, 6.32], "O29": [10.72, 8.69, 4.66], "O31": [1.57, 7.65, 0.99], "O32": [3.37, 2.38, 7.54], "O40": [1.9, 9.78, 6.13], "O48": [1.35, 3.94, 6.76], "O80": [10.56, 0.04, 5.36], "O83": [3.93, 10.82, 8.14], "Zr93": [1.83, 8.24, 4.66], "C110": [2.15, 1.64, 7.42]}}, {"charge": "0", "unpaired_electrons": 0, "carriers": "on or beside the defect", "formation_energy_in_r2scan_ev": 8.82, "bonds_of_the_added_C": "O at 1.59, Al at 1.96, Al at 2.15, Zr at 2.23 Å", "new_bonds_between_anions": ["O80–C110 at 1.59 Å"], "other_minima": [{"uncorrected_energy_over_this_in_hse06_ev": 0.44, "unpaired_electrons": 2}], "unpaired_electrons_tried_in_either_method": [0, 2], "starts": {"HSE06": 3, "r²SCAN": 18}, "largest_force_ev_per_angstrom": 0.032, "relaxed_positions_of_atoms_that_moved_over_0.15_angstrom": {"Al5": [9.7, 8.6, 8.48], "Al7": [7.19, 10.77, 3.79], "Al8": [0.42, 9.95, 6.65], "Al14": [2.73, 0.48, 6.72], "O29": [10.81, 8.77, 4.82], "O30": [8.72, 9.83, 4.06], "O31": [1.58, 7.65, 1.06], "O32": [3.33, 2.16, 7.46], "O39": [6.06, 9.38, 3.93], "O40": [2.11, 9.79, 6.11], "O51": [6.15, 1.18, 7.98], "O67": [2.43, 8.68, 9.82], "O68": [7.11, 11.22, 5.63], "O69": [7.93, 7.15, 3.95], "O75": [0.28, 9.05, 8.11], "O80": [10.85, 0.19, 5.09], "O81": [10.45, 6.94, 8.64], "O83": [3.39, 10.86, 8.32], "O89": [9.15, 10.28, 7.72], "Zr92": [5.72, 9.3, 0.94], "Zr93": [1.86, 8.29, 4.76], "Zr101": [4.4, 1.42, 9.14], "Zr106": [10.54, 10.39, 3.14], "Zr107": [9.14, 0.63, 6.13], "Zr108": [1.46, 7.38, 8.46], "C110": [0.62, 0.86, 6.7]}}, {"charge": "−1", "unpaired_electrons": 1, "carriers": "on or beside the defect", "lowest_of_the_charges_tried_at_fermi_levels": "above 3.61 eV and below 4.41 eV", "formation_energy_in_r2scan_ev": 11.52, "correction_included_in_hse06_ev": 0.12, "bonds_of_the_added_C": "Al at 1.89, Al at 1.92, Zr at 2.11 Å", "atoms_with_most_spin": [{"atom": "C110", "spin": 0.78}], "unpaired_electrons_tried_in_either_method": [1], "starts": {"HSE06": 1, "r²SCAN": 16}, "largest_force_ev_per_angstrom": 0.016, "relaxed_positions_of_atoms_that_moved_over_0.15_angstrom": {"Al8": [0.54, 10.34, 6.76], "Al14": [2.99, 0.81, 6.9], "O29": [10.68, 8.43, 4.37], "O32": [3.72, 2.35, 7.53], "O40": [2.01, 9.68, 6.09], "O80": [10.42, -0.3, 5.11], "Zr107": [9.02, 0.62, 6.13], "C110": [1.09, 1.08, 7.08]}}, {"charge": "−2", "unpaired_electrons": 0, "lowest_of_the_charges_tried_at_fermi_levels": "above 4.41 eV", "formation_energy_in_r2scan_ev": 15.08, "correction_included_in_hse06_ev": 0.47, "bonds_of_the_added_C": "Al at 1.85, Al at 1.87, Zr at 2.00 Å", "unpaired_electrons_tried_in_either_method": [0], "starts": {"HSE06": 1, "r²SCAN": 8}, "largest_force_ev_per_angstrom": 0.042, "relaxed_positions_of_atoms_that_moved_over_0.15_angstrom": {"Al14": [2.95, 0.87, 6.93], "O26": [0.17, 1.12, 9.76], "O29": [10.66, 8.37, 4.29], "O32": [3.73, 2.39, 7.55], "O39": [5.9, 9.37, 3.72], "O40": [1.99, 9.57, 6.16], "O48": [1.45, 3.95, 6.94], "O54": [8.61, 8.15, 6.34], "O56": [0.99, 6.47, 3.76], "O60": [4.36, 0.43, 5.77], "O68": [7.1, 11.07, 5.57], "O80": [10.39, -0.42, 5.12], "Zr93": [1.71, 8.25, 4.79], "Zr107": [9.07, 0.61, 6.13], "C110": [1.1, 1.16, 6.95]}}]}